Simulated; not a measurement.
{"formula": "MnIBr2", "space_group": "Cm", "property": "relaxed structure and formation energy", "method": {"name": "r²SCAN+U+rVV10 (U = 1.7 eV on Mn)", "program": "dft", "known_error": "On oxides and halides with a U in our tests, it missed measured formation enthalpies by 0.03 eV per atom and volumes by 2% on average. Its competing phases and elements may have used any of our builds. Put on one zero, their energies agreed within 0.13 meV per atom in nine of ten, but about one magnetic run in fifty ended in another state."}, "notes": ["A learned potential took the relaxation's first steps, and DFT finished it. No distortion of lower symmetry was looked for, except any that an order of spins or orbitals brings, so the crystal may be unstable against one.", "The values with spin–orbit coupling rest on a further run, with no atom moved and the spins started along c. All the others leave it out.", "The hull is built from a list of measured and predicted phases of these elements, in the same method. Most of those were relaxed by a learned potential and then loosely by DFT, which in a few left the potential's cell as it was.", "The energies of the metals with a U, and of O₂, F₂ and Cl₂, each have a shift that is fitted to measured formation enthalpies.", "The states at the Fermi level are averaged over about 0.1 eV.", "A label such as Br1 counts that element's sites, in the structure's order.", "The formation energy is relative to Mn's fitted energy, solid I₂ and solid Br₂.", "Our list of phases has no other structure of this formula, so none was compared.", "r²SCAN+U+rVV10 can choose the wrong magnetic order, or give one to a crystal that really has none."], "caution": "Some of these results are doubtful; see the notes after them.", "values": {"formation_energy_eV_per_atom": -0.761, "energy_above_hull_meV_per_atom": 184, "band_gap_eV": 0.0, "states_at_fermi_level_per_eV_per_atom": 0.55, "unenhanced_sommerfeld_coefficient_mJ_per_K2_per_mol_of_atoms": 1.31, "density_g_per_cm3": 4.71, "volume_Å3_per_atom": 30.09, "magnetic_order": "ferromagnetic", "kind_of_order_is_decided_in_this_method": true, "net_moment_μB_per_formula_unit": 4.0, "formation_energy_with_spin_orbit_eV_per_atom": -0.764, "band_gap_with_spin_orbit_eV": 0.0, "states_at_fermi_level_with_spin_orbit_per_eV_per_atom": 0.59, "dimensions_of_bonding": 2, "is_polar": true, "nearest_neighbours_Å": {"Mn–Br": 2.53, "Mn–I": 2.79}, "neighbours": {"Mn": "4 Br at 2.53 to 2.64 Å and 2 I at 2.79 and 2.83 Å [MnBr₄I₂ octahedron, angles 85 to 94°]", "I": "2 Mn at 2.79 and 2.83 Å (87° apart)", "Br1": "2 Mn at 2.61 Å (90° apart)", "Br2": "2 Mn at 2.57 Å (92° apart)", "Br3": "2 Mn at 2.53 and 2.64 Å (97° apart)"}, "shortest_distances_of_other_pairs_Å": {"Mn–Mn": 3.69}, "lowest_mixture_of_other_formulas": [{"formula": "MnBr2", "space_group": "P-3m1", "share_of_atoms": 0.75, "formation_energy_eV_per_atom": -1.259, "structure_is_from": "the Materials Project"}, {"formula": "I2", "share_of_atoms": 0.25}], "energy_above_that_mixture_meV_per_atom": 184}, "structure": {"cell": {"a": 6.594, "b": 11.429, "c": 6.408, "beta": 94.43}, "sites": [["Mn", "4b", 0, 0.1613, 0], ["I", "4b", 0.149, 0.3314, 0.7284], ["Br", "2a", 0.1368, 0, 0.7589], ["Br", "2a", 0.8551, 0, 0.2251], ["Br", "4b", 0.3332, 0.1749, 0.2213]], "relaxed_in": "r²SCAN+U+rVV10 (U = 1.7 eV on Mn)", "before_relaxation": {"source": "a calculated one from the Alexandria database", "space_group": "Cm", "cell": {"a": 6.729, "b": 11.727, "c": 7.197, "beta": 102.56}, "sites": [["Mn", "4b", 0, 0.1613, 0], ["I", "4b", 0.1217, 0.3234, 0.7688], ["Br", "2a", 0.088, 0, 0.7824], ["Br", "2a", 0.9085, 0, 0.2039], ["Br", "4b", 0.3433, 0.1859, 0.2078]]}}, "notes_on_the_results": {"notes": ["Through its 2 I and 4 Br, Mn shares edges with 3 Mn.", "The strongest bonds, judged by their lengths, form layers, and the shortest contact between those is I–Br at 3.72 Å.", "Occupations of the d shells' natural orbitals, out of 1 for each spin, with U = 1.7 eV on Mn: Mn, majority 1.00 × 3, 0.96, 0.88 and minority 0.17, 0.15, 0.04 × 2, 0.03.", "The electrons with a U may settle in several states, and this is the lowest that a search found in this cell.", "The crystal comes out as a metal with its U, which suits insulators: a U favours moments, and an order of charges or orbitals that would open a gap can be missed."]}, "run_times": {"relaxation_and_ground_state": ["The learned potential PET-OMat, first guess at the structure, which DFT may not use (8 atoms): 8 s on 4 vCPUs (Intel Xeon).", "r²SCAN+U+rVV10 single point, 11 runs (8 atoms, spin-polarised): from 16 s (3×3×3 k-mesh, light settings) to 38 s (80 k-points, light settings) on 4 vCPUs (Intel Xeon), summing to 5.4 min.", "r²SCAN+U+rVV10 single point, 13 runs (spin-polarised, light settings): from 11 s (16 atoms, 48 k-points) to 40 s (32 atoms, 24 k-points) on 16 vCPUs (Intel Xeon), summing to 3.9 min.", "r²SCAN+U+rVV10 search for the lowest filling of the orbitals, 2 runs (8 atoms, 12 k-points, spin-polarised, light settings): 27 to 31 s each on 4 vCPUs (Intel Xeon).", "r²SCAN+U+rVV10 relaxation, 5 runs (spin-polarised): from 40 s (8 atoms, 180 k-points, 5 steps) to 2.0 min (16 atoms, 105 k-points, 10 steps) on 16 vCPUs (Intel Xeon), summing to 7.0 min.", "r²SCAN+U+rVV10 single point with band energies, 2 runs (8 atoms, 448 k-points, spin-polarised): 44 s (bands at 35 k-points) and 65 s (bands at 272 k-points) on 16 vCPUs (Intel Xeon).", "r²SCAN+U+rVV10 single point with density of states (8 atoms, 90 k-points, 720-point k-mesh for the density of states, spin-polarised): 32 s on 16 vCPUs (Intel Xeon).", "r²SCAN+U+rVV10+SOC single point with density of states (8 atoms, 90 k-points, 720-point k-mesh for the density of states): 1.8 min on 16 vCPUs (Intel Xeon).", "Together these used 4.4 vCPU-hours."]}}